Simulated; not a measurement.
{"fragment": "Al(CH3)3", "formula": "AlC3H9", "covered_by": "Ni*, 21 in the cell, or 22.4 a nm²", "face": "NiAl(110)", "about": "Part of a network of reactions for the thermal atomic layer deposition of NiAl on itself. The slab was cut from the crystal at rev-vdW-DF2's lattice (a = 2.881 Å), and is 6.2 Å thick, with its lowest 50% of atoms held and Al and Ni outermost. In rev-vdW-DF2 it had the lowest surface energy of 8 endings of 5 low-index faces that aren't polar, each in its smallest cell, at chemical potentials midway between those of the film's equilibria with its two neighbouring solids. In rev-vdW-DF2's tests of this slab with Cl, CO and an adatom, a finer k-mesh than the energies' moved an energy of adsorption by up to 0.02 eV (1.2%), a wider cell (where the site was the same) by 0.01 eV (1.1%), and more held layers by 0.04 eV (2.9%), where the percentages are of those energies' mean size.", "method": "Plane-wave PAW DFT in our DFT code. rev-vdW-DF2 made the structures and vibrations, from starts that learned potentials proposed, and r²SCAN+rVV10, optB88-vdW and RPBE are single points on those structures. optB88-vdW is close kin to rev-vdW-DF2, so their agreement shows little. RPBE has no dispersion, so it binds large fragments too weakly, to the slab and to each other. A star marks what is adsorbed. Energies are electronic, with no zero-point energy unless they say so. PET-MAD ran with D3 dispersion. The slab is Al32Ni32, with its lowest 32 atoms held, in a cell of 0.94 nm² by 25 Å, with a dipole correction. Its k-mesh is 2×2 shifted for structures and 3×3 for energies, which are extrapolated from a Gaussian smearing of 0.2 eV. Each energy had a search for lower electronic states. rev-vdW-DF2's also tested for a magnet, and the other methods have spin only where it found one. In a bond or a structure the slab's atoms are marked (s) and the layer's (l), and z is from the slab's highest atom under the layer alone. Atoms count as bonded within 1.22 times the sum of their covalent radii plus 0.1 Å, and hollows of different stacking aren't told apart. Wavenumbers are with the slab held still, so by the reduced mass the stretch of a bond to one of its atoms is too low, by up to about half where that atom is much the lighter. The layer is held still too, so the stretch of a heavy atom's bond to one of its light atoms can be several times too low. The layer serves as the surface. Its atoms stay near their places in the lowest arrangement found in which all touch the slab, and none of the slab's moves by over about 1.8 Å. Each energy is taken against that layer alone. Whatever the equation names is added to the whole layer. Whether such a layer would form, or last at a process's temperature, isn't tested here.", "the_layer_alone_in_rev-vdW-DF2": {"copies_by_their_bonds": {"Ni to 1 Al and 1 Ni": 8, "Ni to 2 Al and 1 Ni": 6, "Ni to 1 Al": 4, "Ni to 2 Al and 2 Ni": 2, "Ni to 1 Ni": 1}, "contacts_of_bonding_length_between_copies": {"Ni–Ni": 63}}, "known_errors": ["Against 9 binding energies of H, O and small molecules on Ru, Rh and Ir, derived from measurements, the mean absolute error was 0.33 eV (29% of the mean size) in rev-vdW-DF2, 0.49 (43%) in r²SCAN+rVV10, 0.33 (29%) in optB88-vdW and 0.29 (25%) in RPBE. In rev-vdW-DF2, all of them were too strong. RPBE's error is mostly that of NH₃ and two alkanes, which it binds too weakly or not at all. In rev-vdW-DF2, 7 differences between them of over 0.2 eV (0.61 on average) were 25% off, and 100% had the right sign. So rev-vdW-DF2 missed our pass mark (0.2 eV and 25%, with differences under 50% off and 85% right in sign). Trends between faces are barely tested. No measured case had a halogen, a precursor or a large ligand, or was on Mo or a compound.", "In all 26 whole reactions that were checked against tabulated enthalpies (of metal halides, carbonyls and RuO₄), all four methods put the way from the gaseous precursor to the film too far uphill, by a mean 1.6 to 1.9 eV a molecule (47% to 57% of the mean size). Their spread doesn't show this error, and how it's shared among the steps is unknown.", "That check is of clean faces. Among spectators only two values were checked, water's binding among O on Ru and CO's barrier to burning among O on Rh (with 0.44 of a layer, against the measured 0.5), and the mean absolute error was 0.18 eV (20% of the mean size) in rev-vdW-DF2, 0.33 (37%) in r²SCAN+rVV10, 0.18 (21%) in optB88-vdW and 0.27 (30%) in RPBE. These are too few for a pass.", "A lower arrangement may exist. A fragment that is no step's reactant has seldom had such a start.", "Of 161 random states and tops on covered faces, a search twice as long from another seed found one lower by over 0.1 eV for 29 (18%), by 1.12 eV at most, and only a higher one for 25. It found one for 1 of the 2 that had none.", "In 14 random cases with no spin in the narrower cells, VASP's r²SCAN+rVV10 gave the saddles' heights over their two ends within 0.008 eV of this program's on average (1.0% of their mean size), and 0.04 eV at worst."], "search": "The learned potential PET-MAD relaxed 112 starts, and then 64 changes to the lowest. The starts brought the free molecule down onto the layer, and as that could bond its centre to the surface, 48 more were docked. Another learned potential relaxed the lowest again, with more starts. DFT relaxed 5 of the proposed structures.", "reaction": "Al(CH3)3(g) → Al(CH3)3*", "its_energy_eV": {"covered": {"rev-vdW-DF2": -2.25, "r²SCAN+rVV10": -2.59, "optB88-vdW": -2.37, "RPBE": -1.84, "range": "0.75 eV, 33% of their mean size (0.34 eV without RPBE)", "signs": "agree"}, "clean": {"rev-vdW-DF2": -0.91, "r²SCAN+rVV10": -1.08, "optB88-vdW": -0.93, "RPBE": 0.05}}, "rise_from_the_clean_face_eV": {"rev-vdW-DF2": -1.34, "r²SCAN+rVV10": -1.51, "optB88-vdW": -1.44, "RPBE": -1.89, "range": "0.55 eV, 36% of their mean size (0.17 eV without RPBE)", "signs": "agree"}, "in_rev-vdW-DF2": {"bonded": "Al to 6 Ni; C to 1 Ni (×3); H to 1 Ni", "bonded_on_the_clean_face": "Al to 2 Al and 2 Ni; C to 1 Al", "bonds_to_the_slab_Å": {"Al1–Ni(l)": [2.42, 2.46, 2.53, 2.55, 2.68, 2.77], "C2–Ni(l)": [1.97], "C6–Ni(l)": [2.08], "H9–Ni(l)": [1.82], "C10–Ni(l)": [2.0]}, "own_bonds_Å": {"Al1–C2": 2.31, "Al1–C6": 2.11, "Al1–C10": 2.26}, "bader_charge_e": 0.5, "bader_charges_e": {"Al1": 2.06, "C2": -0.5, "C6": -0.68, "C10": -0.56}, "work_function_eV": {"the_layer_alone": 5.3, "with_it": 4.27}, "moment_of_the_cell_μB": {"the_layer_alone": 1.29, "with_it": 6.23}, "wavenumbers_cm-1": "74 91 100 105 161 173 197 224 236 263 272 319 412 433 458 487 552 599 628 652 665 1144 1167 1231 1306 1362 1365 1386 1391 1400 2637 2874 2896 2933 2936 2952 2983 3001 3016", "structure_Å": "Al1 0.00 0.00 3.62; C2 0.58 -1.72 5.05; H3 0.01 -2.65 5.22; H4 0.06 -0.95 5.66; H5 1.59 -1.80 5.48; C6 0.88 1.56 4.72; H7 0.03 2.26 4.81; H8 1.09 1.09 5.70; H9 1.75 2.27 4.57; C10 -2.07 0.04 4.52; H11 -3.03 0.59 4.46; H12 -2.27 -0.98 4.90; H13 -1.51 0.61 5.29; Ni(l) 0.38 1.57 1.49; Ni(l) -2.29 0.12 2.54; Ni(l) -0.60 -1.00 1.45; Ni(l) 2.10 1.33 3.05; Ni(l) 0.99 -2.16 3.18; Ni(l) 1.68 -0.60 1.51"}, "doubts": ["Some of these results are doubtful; see the notes after them."], "notes_on_the_results": {"doubts": ["Al(CH3)3* moves an atom of the slab or the layer by 1.38 Å, so it doesn't simply lie on the face as that was cut.", "Al(CH3)3* has a moment in r²SCAN+rVV10 that differs from rev-vdW-DF2's by over 2 μB, so that energy may include the slab's own magnetism.", "Al(CH3)3* had the program's warning on its electronic state: unconfirmed state.", "In rev-vdW-DF2 3 of 5 starts of Al(CH3)3* didn't stay as they were. The lowest of those became Al(CH3)2* + CH3*, 0.79 eV below the given state, which may be short-lived.", "The layer alone has a moment in r²SCAN+rVV10 and RPBE that differs from rev-vdW-DF2's by over 2 μB, so that energy may include the slab's own magnetism.", "The layer alone had the program's warning on its electronic state: unconfirmed state."]}, "run_times": ["a search for a fragment's layers with the learned potential PET-MAD (86 atoms): 1,406 s on 16 vCPUs (AMD EPYC).", "anneals by molecular dynamics, and relaxations with a learned potential, and not DFT (85 atoms): 86 s on one shared H100.", "relaxations with a learned potential, and not DFT, 2 runs (85 to 98 atoms): 1 to 36 s each on one shared H100.", "rev-vdW-DF2 relaxation of a slab in our DFT code, 10 runs (85 to 98 atoms): 142 to 1,154 s each on 16 vCPUs (AMD EPYC, Intel Xeon).", "rev-vdW-DF2 single point on a slab in our DFT code, with a search for lower electronic states, 4 runs (85 to 98 atoms): 182 to 466 s each on 16 vCPUs (AMD EPYC, Intel Xeon).", "a search for a fragment's poses with the learned potential PET-MAD (98 atoms): 1,051 s on 16 vCPUs (AMD EPYC).", "r²SCAN+rVV10 single point on a slab in our DFT code, with a search for lower electronic states, 2 runs (85 to 98 atoms): 549 to 1,963 s each on 16 vCPUs (AMD EPYC, Intel Xeon).", "optB88-vdW single point on a slab in our DFT code, with a search for lower electronic states, 2 runs (85 to 98 atoms): 328 to 643 s each on 16 vCPUs (AMD EPYC, Intel Xeon).", "RPBE single point on a slab in our DFT code, with a search for lower electronic states, 2 runs (85 to 98 atoms): 316 to 416 s each on 16 vCPUs (AMD EPYC).", "rev-vdW-DF2 force constants of an adsorbate by finite differences in our DFT code, 3 runs (98 atoms): 633 to 781 s each on 16 vCPUs (AMD EPYC)."]}